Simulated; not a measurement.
{"formula": "MnFe3Al", "space_group": "P2_1/c", "property": "magnetic ground state among collinear orders", "method": {"name": "r²SCAN", "program": "dft", "known_error": "On metals of V to Ni other than oxides and halides in our tests, it told rightly whether a magnet has a net moment or is an antiferromagnet in 82 of 96, made strong magnets' net moments 14% too large on average, and gave moments to 13 of 22 that have no magnetic order. Its competing phases and elements may have used any of our builds. Put on one zero, their energies agreed within 0.13 meV per atom in nine of ten, but about one magnetic run in fifty ended in another state."}, "notes": ["The moments are spins alone, and a site's is that within a sphere whose radius is about 0.4 of its atom's shortest bond.", "A label such as Fe1 counts that element's sites, in the structure's order.", "Moments that are too large can reverse the polarisation's sign, as they do in iron.", "r²SCAN puts the magnetic metals Cr, Fe and Co too low in energy beside many of their compounds, so one that has been made can seem unstable, most of all where that element is among its competing phases.", "In our tests r²SCAN made most magnetic metals' net moments too large, a few by over half. A weak moment can be several times too large, and even a large one may not be real."], "caution": "Some of these results are doubtful; see the notes after them.", "structure": {"cell": {"a": 4.804, "b": 8.342, "c": 7.146, "beta": 118.49}, "sites": [["Mn", "4e", 0.2185, 0.1269, 0.1551], ["Fe", "4e", 0.0082, 0.6251, 0.7551], ["Fe", "4e", 0.1635, 0.6215, 0.1405], ["Fe", "4e", 0.4097, 0.1124, 0.5581], ["Al", "4e", 0.3953, 0.6393, 0.5458]], "relaxed_in": "r²SCAN", "starting_structure": "a calculated one from the Alexandria database"}, "values": {"magnetic_order": "ferromagnetic", "kind_of_order_is_decided_in_this_method": true, "net_moment_μB_per_formula_unit": 10.83, "magnetisation_T": 2.01, "site_moments_μB": {"Mn": 3.32, "Fe1": 2.6, "Fe2": 2.71, "Fe3": 2.69, "Al": -0.13}, "spin_polarisation_at_fermi_level_percent": -29, "list_of_orders": [{"order": "parallel spins", "energy_meV_per_magnetic_atom": 0}, {"order": "spins opposed in 1/4 of the Fe3–Fe3 pairs at 2.38 Å, none of the Fe2–Fe3 pairs at 2.42 Å, 1/4 of the Fe1–Fe2 pairs at 2.51 Å and 1/4 of the Fe1–Mn pairs at 2.56 Å", "energy_meV_per_magnetic_atom": 79}, {"order": "spins opposed in none of the Fe3–Fe3 pairs at 2.38 Å, none of the Fe2–Fe3 pairs at 2.42 Å, all of the Fe1–Fe2 pairs at 2.51 Å and all of the Fe1–Mn pairs at 2.56 Å", "energy_meV_per_magnetic_atom": 79}, {"order": "Fe opposed to Mn (spins opposed in none of the Fe3–Fe3 pairs at 2.38 Å, none of the Fe2–Fe3 pairs at 2.42 Å, none of the Fe1–Fe2 pairs at 2.51 Å and all of the Fe1–Mn pairs at 2.56 Å)", "energy_meV_per_magnetic_atom": 87}, {"order": "spins opposed in all of the Fe3–Fe3 pairs at 2.38 Å, none of the Fe2–Fe3 pairs at 2.42 Å, none of the Fe1–Fe2 pairs at 2.51 Å and none of the Fe1–Mn pairs at 2.56 Å", "energy_meV_per_magnetic_atom": 115}]}, "ground_state": {"method": "r²SCAN", "program": "dft", "energy_above_hull_meV_per_atom": 66}, "notes_on_the_results": {"notes": ["By their coarse meshes of k-points, the list's energies can be several meV off.", "The polarisation is averaged over about 0.1 eV, and is negative since it favours the minority spin.", "This is the lowest state found from 48 collinear starts. The list's distances and energies, per Mn or Fe atom, are from rougher runs with fewer k-points, on the structure relaxed from parallel spins. With the two compared states relaxed and with the full k-points, the best other state of short period (spins opposed in none of the Fe3–Fe3 pairs at 2.38 Å, none of Fe2–Fe3 at 2.42 Å, all of Fe1–Fe2 at 2.51 Å and all of Fe1–Mn at 2.56 Å) lies 70 meV per Mn or Fe atom higher. An order that turns over less often, as with two layers up and two down, or unevenly, as with one spin in four, lies closer to parallel spins, at +65 meV per Mn or Fe atom with the full k-points, but isn't counted as the best other state. The list leaves out further states, from +110 up."]}}